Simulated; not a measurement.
{"formula": "KCuVCl5", "space_group": "C2/c", "property": "effective masses", "method": {"name": "r²SCAN+U without spin–orbit coupling or phonons, as the bare bands' conductivity masses, averaged over each edge's carriers at 300 K", "program": "The DFT code and BoltzTraP2 26.3.1"}, "notes": ["A carrier's mass is the harmonic mean over directions.", "The distance to the next band is the least at one k-point, among the states within 0.1 eV of the edge.", "A density-of-states mass is that of one band with both spins which would hold as many carriers.", "The moments are held in their order, which a real crystal may have lost at 300 K. Another order, even of nearly the same energy, can halve or double a heavy mass.", "These masses can depend strongly on the U, and with the same U two codes differed by a quarter in one of our tests. Real carriers in such a crystal may hop as small polarons, which are left out.", "The remaining notes are on the crystal's structure and ground state.", "r²SCAN binds monovalent Cu in halides too weakly against divalent Cu and the metal, by 0.3 to 0.5 eV for each Cu atom in our tests against measurement. So it makes the real CuCl, CuBr and CuI unstable, and halides with less Cu too stable.", "In our tests on five chlorides and bromides, the gap in r²SCAN with a U was up to 1.5 eV too narrow.", "r²SCAN+U can choose the wrong magnetic order, or give one to a crystal that really has none."], "caution": "Some of these results are doubtful; see the notes after them.", "values": {"electron_mass_mₑ": 5.1, "electron_masses_by_direction_mₑ": {"along b": 3.0, "at 5° from a": 6.5, "at 5° from the normal to the ab plane": 10}, "electron_density_of_states_mass_mₑ": 3.4, "effective_density_of_conduction_states_at_300_K_per_cm3": 1.5e+20, "conduction_bottom_at": "Γ", "distance_to_the_next_conduction_band_of_its_spin_eV": 0.0, "distance_to_the_conduction_bottom_of_the_other_spin_eV": 1.73, "hole_mass_mₑ": 2.3, "hole_masses_by_direction_mₑ": {"along b": 1.7, "at 16° from [101]": 2.1, "at 9° from [10−1]": 4.3}, "hole_density_of_states_mass_mₑ": 1.2, "effective_density_of_valence_states_at_300_K_per_cm3": 3.3e+19, "valence_top_at": "Γ", "distance_to_the_next_valence_band_of_its_spin_eV": 0.09, "distance_to_the_valence_top_of_the_other_spin_eV": 0.27}, "structure": {"cell": {"a": 8.152, "b": 11.164, "c": 9.15, "beta": 111.08}, "sites": [["K", "4e", 0, 0.3473, 0.25], ["Cu", "4e", 0, 0.6853, 0.25], ["V", "4a", 0, 0, 0], ["Cl", "4e", 0, 0.0734, 0.25], ["Cl", "8f", 0.1028, 0.1952, 0.5985], ["Cl", "8f", 0.2004, 0.4317, 0.94]], "relaxed_in": "r²SCAN+U (U = 1 eV on V)", "starting_structure": "a calculated one from the Alexandria database"}, "ground_state": {"method": "r²SCAN+U", "program": "dft", "energy_above_hull_meV_per_atom": 16, "magnetic_order": "ferromagnetic"}, "notes_on_the_results": {"notes": ["The gap of these bands, 0.27 eV, is well under HSE06's, 1.48, but HSE06 can overstate the gaps of such compounds, so either may be the nearer.", "The real crystal may be a metal, without these band edges."], "on_the_method": {"known_error": "We have no test on magnets or on bands as narrow as its electrons', whose masses depend strongly on the functional and the U, and whose real carriers often hop as small polarons."}}, "run_times": {"this_property": ["r²SCAN+U single point with band energies, 5 runs (16 atoms, 120 k-points, spin-polarised): from 25 s (bands at 109 k-points) to 1.8 min (bands at 320 k-points) on 16 vCPUs, summing to 6.0 min.", "BoltzTraP2, band interpolation and Boltzmann transport (16 atoms, 13 bands, 378 irreducible k-points): 6 s on 4 vCPUs (Intel Xeon).", "Together these used 96 vCPU-minutes."]}}